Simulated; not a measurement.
{"formula": "BaCrO4", "space_group": "Pnma", "property": "the thermal expansion, the Grüneisen parameter, and the volume and bulk modulus when warm", "method": {"name": "quasi-harmonic phonons, starting from the crystal as relaxed in r²SCAN", "program": "The DFT code; the learned potential PET-OMAD; the learned potential PET-MAD; the learned potential PET-OMat", "settings": {"functional": "PBEsol", "axes": false}, "run_in": "PBEsol", "in_general": "Phonons at a few wavevectors are calculated with the crystal pulled and pushed, after relaxing it in the chosen functional. Grüneisen's relation gives the expansion, at the volume of 0 K. Further anharmonicity and magnetic disorder are left out. For 50 simple crystals at 300 K, PBEsol and r²SCAN were typically 5–10% off measurement, and one time in ten a quarter off (Adachi, 2009; Corruccini and Gniewek, 1961; others). The DFT code gives the forces and stresses. Our own scripts take the compliance and the phonons by finite differences, and sum over the modes. Learned potentials, on structures that they relaxed, usually guide the choice of wavevectors and swelling."}, "structure": {"cell": {"a": 9.102, "b": 5.534, "c": 7.337}, "sites": [["Ba", "4c", 0.1836, 0.25, 0.1556], ["Cr", "4c", 0.058, 0.25, 0.6939], ["O", "4c", 0.1822, 0.25, 0.5334], ["O", "4c", 0.3907, 0.25, 0.8856], ["O", "8d", 0.0816, 0.0091, 0.8222]], "relaxed_in": "r²SCAN", "starting_structure": "a calculated one from the Materials Project"}, "values": {"mean_linear_thermal_expansion_at_300_K_by_PBEsol_in_10⁻⁶/K": null, "mean_linear_thermal_expansion_from_300_to_1000_K_by_PBEsol_in_10⁻⁶/K": null, "mean_Grüneisen_parameter_at_300_K_by_PBEsol": null, "thermal_pressure_coefficient_at_300_K_by_PBEsol_in_MPa/K": null, "Reuss_bulk_modulus_at_300_K_by_PBEsol_in_GPa": null, "heat_capacity_at_constant_pressure_at_300_K_by_PBEsol_in_J/(K·mol_of_atoms)": null, "volume_at_300_K_with_vibrations_by_PBEsol_in_Å³_per_atom": null, "mean_linear_thermal_expansion_at_300_K_in_the_full_quasi-harmonic_approximation_by_PBEsol_in_10⁻⁶/K": null, "share_of_the_positive_part_of_the_expansion_at_300_K_that_modes_with_a_negative_Grüneisen_parameter_cancel_by_PBEsol_in_%": null}, "notes_on_the_results": {"notes": ["Thermal expansion, quasi-harmonic to first order, in the DFT code with PBEsol, after relaxing the crystal again in that method, to 15.00 Å³ per atom. The calculation is without spin, as the crystal had no moments in r²SCAN. The expansion isn't settled, since near the volume that zero-point motion gives the crystal there is an imaginary mode of 8i cm⁻¹ at q = (0, 0, 1/2), which has 81% of its kinetic energy on Ba. The energy's lowest curvature along any of the modes is −0.013 eV/Å², which here the atoms' finite shifts or the k-points could feign, so whether the crystal is unstable isn't known. Also, in the learned potentials PET-OMAD and PET-OMat, which relax the structure in place of DFT, the crystal has imaginary modes of 40i and 49i cm⁻¹ at rest or under a slight strain, and in DFT a frozen phonon at q = (0, 0, 0) that moves O the furthest lowers its energy by only 0.4 meV per atom with nothing relaxed. This project counts a crystal as unstable only from 1 meV per atom, but the fall might pass that once relaxed, and the quasi-harmonic approximation doesn't hold even for a shallow well. Here q is in the reciprocal axes of the conventional cell."]}, "run_times": {"this_calculation": ["PBEsol single point, 40 runs: from 9 s (24 atoms, 24 k-points) to 45 s (48 atoms, 16 k-points) on 4 vCPUs (Intel Xeon), summing to 14 min.", "PBEsol single point, 46 runs: from 6 s (24 atoms, 120 k-points) to 32 s (48 atoms, 24 k-points) on 16 vCPUs, summing to 12 min.", "PBEsol relaxation (24 atoms, 24 k-points, 9 steps): 90 s on 4 vCPUs (Intel Xeon).", "The learned potential PET-OMAD, relaxation, and quasi-harmonic phonons in supercells (24-atom unit cell): 2.7 min on 4 vCPUs (AMD EPYC).", "The learned potential PET-MAD, relaxation, and quasi-harmonic phonons in supercells (24-atom unit cell): 3.9 min on 4 vCPUs (AMD EPYC).", "The learned potential PET-OMat, relaxation, and quasi-harmonic phonons in supercells (24-atom unit cell): 3.0 min on 4 vCPUs (AMD EPYC).", "The learned potential PET-MAD, search for soft phonons and shears in small supercells, with nothing relaxed (24-atom unit cell, 8 irreducible q-points): 68 s on 4 vCPUs (AMD EPYC).", "The learned potential PET-OMat, search for soft phonons and shears in small supercells, with nothing relaxed (24-atom unit cell, 8 irreducible q-points): 55 s on 4 vCPUs (AMD EPYC).", "Together these used 5.2 vCPU-hours."]}}